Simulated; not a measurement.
{"formula": "Mn2ScO6", "space_group": "P-31m", "property": "Bader charges", "method": {"name": "r²SCAN+U (U = 1.7 eV on Mn), with Bader's analysis of the density", "program": "our DFT code", "known_error": "In our tests on over 100 crystals, our DFT code's and VASP's mean charges of an element differed by 0.01 e in the median, and by about 0.3 e at most, in perchlorates, where our DFT code's match a calculation with all the electrons."}, "notes": ["A Bader charge is not an oxidation state: in a salt it's usually smaller, and in an alloy it also counts how the atoms share the space.", "Our own script averages the atoms' charges, and gives any maximum of the density on a bond between two like atoms of a non-metal or metalloid to those atoms.", "Electrons between the atoms, as in an electride, count as an atom's unless the density has a maximum there.", "The remaining notes are on the crystal's structure and ground state.", "r²SCAN+U can choose the wrong magnetic order, or give one to a crystal that really has none."], "caution": "The crystal's structure or ground state is in some doubt; see the notes after the results.", "values": {"mean_charges_e": {"Mn": 2.04, "Sc": 2.19, "O": -1.05}, "mean_basin_volumes_Å3": {"Mn": 6.4, "Sc": 8.5, "O": 11.8}}, "structure": {"cell": {"a": 4.874, "c": 4.491}, "sites": [["Mn", "2c", "1/3", "2/3", 0], ["Sc", "1b", 0, 0, 0.5], ["O", "6k", 0.3553, 0, 0.2279]], "relaxed_in": "r²SCAN+U (U = 1.7 eV on Mn)", "starting_structure": "a calculated one from the Alexandria database"}, "ground_state": {"method": "r²SCAN+U", "program": "our DFT code", "energy_above_hull_meV_per_atom": 82, "magnetic_order": "ferromagnetic"}, "notes_on_the_results": {"notes": ["The remaining notes are on the crystal's structure and ground state.", "The crystal comes out as a metal with its U, which suits insulators: a U favours moments, and an order of charges or orbitals that would open a gap can be missed."]}, "run_times": {"this_property": ["Our DFT code, r²SCAN+U single point with Bader charges (9 atoms, 1,200 k-points, spin-polarised): 25 s on 16 vCPUs (AMD EPYC)."]}}